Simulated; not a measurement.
{"formula": "Y2NiGe6", "space_group": "Amm2", "property": "optical response and colour of a metal", "method": {"name": "r²SCAN", "program": "dft", "known_error": "In our tests on 21 metals, its reflectance near 633 nm missed the measured one by 4 percentage points in the median, but by 19 to 28 in copper, TiN and AuAl₂, and in an earlier test by 38 in VN."}, "notes": ["The spectrum is that of independent particles, without local fields or spin–orbit coupling. The free electrons' damping isn't calculated, but taken as 0.1 eV. The transitions between bands are smeared by 0.1 eV, and their lifetimes, which would smooth peaks and dips, are left out.", "A reflectance is a flat surface's at normal incidence, and the colour is that of its mirror reflection in daylight. They and ε are means over polarisations. The film is free-standing and has that mean ε, and the sunlight is AM1.5G. The sphere is far smaller than the wavelength, and a value for a range is a mean over photon energy.", "The lowest plasmon is taken as the first energy at which ε₁ rises through zero with an ε₂ under 2, or under 5 if that zero is sharp. The strongest peak of energy loss can lie far higher. Over 8 eV ε₁ often grazes zero, so the plasmon can be many eV wide, and another zero could have counted. Its energy hasn't been tested against measurement."], "values": {"unscreened_plasma_energy_of_free_electrons_eV": 4.09, "least_unscreened_plasma_energy_over_polarisations_eV": 2.31, "polarisation_of_plasmon_and_onset": "along b", "lowest_plasmon_eV": 16.06, "interband_onset_eV": null, "reflectance_percent": {"450 nm": 56, "550 nm": 58, "633 nm": 59, "650 nm": 59}, "permittivity_at_633_nm": {"ε1": -0.72, "ε2": 23}, "interband_ε2": {"0.5 eV": 52, "0.75 eV": 45, "1 eV": 44, "1.25 eV": 30, "1.5 eV": 28, "2 eV": 22, "3 eV": 16, "5 eV": 10}, "plasmonic_quality_−ε1/ε2_at_633_nm": 0.03, "colour_CIELAB": {"L*": 81, "a*": 0, "b*": 2, "C*": 2}, "sunlight_absorbed_by_an_opaque_piece_percent": 40, "daylight_through_a_10_nm_film_percent": 22, "width_of_hyperbolic_range_eV": 0.0, "absorption_of_a_small_sphere_in_water_um2_per_um3": {"400 to 700 nm": 13, "700 to 1350 nm": 4.1}, "mean_interband_ε2_from_800_to_2500_nm": 39}, "structure": {"cell": {"a": 4.046, "b": 3.974, "c": 21.409}, "sites": [["Y", "2a", 0, 0, 0], ["Y", "2a", 0, 0, 0.3341], ["Ni", "2b", 0.5, 0, 0.5576], ["Ge", "2a", 0, 0, 0.6133], ["Ge", "2a", 0, 0, 0.7285], ["Ge", "2b", 0.5, 0, 0.1139], ["Ge", "2b", 0.5, 0, 0.2298], ["Ge", "2b", 0.5, 0, 0.4506], ["Ge", "2b", 0.5, 0, 0.878]], "relaxed_in": "r²SCAN", "starting_structure": "a calculated one from the Materials Project"}, "ground_state": {"method": "r²SCAN", "program": "dft", "energy_above_hull_meV_per_atom": 24, "magnetic_order": "none"}, "notes_on_the_results": {"notes": ["The free electrons' plasma energy is 4.09 eV (4.5 along a, 5.0 along b and 2.3 along c). The plasmon is given for light polarised along b, where the crystal conducts best. That polarisation's ε₁ first rises through zero at 0.79 eV, but with an ε₂ of 52 that is too damped to count as a plasmon. The lowest zero that is sharp, or has little loss, is the plasmon at 16.06 eV.", "For light polarised along b, the ε₂ of the transitions between bands is already over 1 at 0.3 eV, the lowest energy that is looked at, so no onset is given. A clear window, in which it stays under 1 just above the plasmon, is looked for only where the plasmon lies under 5 eV.", "At 633 nm, by axis, ε is −7.6 + 26i along a, −9.4 + 25i along b and 15 + 18i along c. Depending on the polarisation, it reflects 64% along a, 65% along b and 48% along c, a contrast of 17 points.", "The absorption of a small sphere of it in water has no strong, clear peak between 0.5 and 5 eV, but rises to 54 μm² per μm³ by 5 eV. The sphere's plasmon needs ε₁ near −3.5 and a small ε₂.", "From 0.35 eV to 4.23 eV, ε₁ is negative for one polarisation and positive for another. But to count as hyperbolic it has to be larger in size than ε₂ in both, and no such range is 0.05 eV wide. Within that stretch it comes nearest at 1.10 eV, where ε is −26 + 40i along a, −7.0 + 44i along b and 13 + 20i along c."]}, "run_times": {"this_property": ["r²SCAN single point with independent-particle optics (9 atoms, 432 k-points, 129 bands, k·p interpolation between the k-points): 2.3 min on 4 vCPUs (AMD EPYC)."]}}